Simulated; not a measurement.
{"formula": "Ga4SnSb2Se", "space_group": "I-42m", "property": "point defect", "of": {"defect": "Sn vacancy"}, "method": {"name": "r²SCAN+rVV10 supercell at one k-point, searched from several starting structures in PBEsol, corrected for its size, and set against HSE06's band edges", "program": "VASP 6.6.1, with our DFT code for the band edges and the permittivity, and pydefect 0.10.1 for the correction", "known_error": "Seven anion vacancies' levels were 0.6 eV from measured ones on average; formation energies were 0.5 eV off for Schottky and Frenkel pairs, nearly all in halides, and a like calculation of neutral oxygen vacancies was 0.8 eV off."}, "notes": ["The remaining notes are on the crystal's structure and ground state.", "The ground state's two gaps alone don't show whether spin–orbit coupling has inverted the bands.", "With spin–orbit coupling a gap in r²SCAN+rVV10 is usually too narrow, unless the bands are inverted, so it needn't be nearer the real one than the gap without."], "caution": "Some of these results are doubtful; see the notes after them.", "values": {"host_band_gap_eV": 0.67, "stable_charges": [0, -1, -2], "transition_levels": [{"charges": "0/-1", "above_valence_band_eV": 0.0, "below_conduction_band_eV": 0.67, "kind": "probably a shallow acceptor"}, {"charges": "-1/-2", "above_valence_band_eV": 0.32, "below_conduction_band_eV": 0.35}], "formation_energy_with_fermi_level_at_valence_band_top_eV": {"+2": 2.7, "0": 2.21, "-1": 2.21, "-2": 2.53, "-3": 3.63, "-4": 4.65}, "formation_energy_with_fermi_level_in_mid_gap_eV": 1.86, "growth_for_these_energies": {"favours_the_defect": "most", "chemical_potentials_from_elements_at_0_K_eV": {"Sn": 0.0}, "in_equilibrium_with": ["the phases into which the crystal would decompose, in its place", "elemental Sn"]}, "unpaired_electrons": {"0": 0, "-1": 1, "-2": 0}}, "structure": {"cell": {"a": 6.032, "c": 12.081}, "sites": [["Ga", "8i", 0.2473, 0.2473, 0.3778], ["Sn", "2a", 0, 0, 0], ["Sb", "4d", 0, 0.5, 0.25], ["Se", "2b", 0, 0, 0.5]], "relaxed_in": "r²SCAN+rVV10", "starting_structure": "a calculated one from the Alexandria database"}, "ground_state": {"method": "r²SCAN+rVV10", "program": "our DFT code", "energy_above_hull_meV_per_atom": 47, "magnetic_order": "none"}, "notes_on_the_results": {"notes": ["Charges from +4 to −4 were calculated, in a supercell of 48 atoms whose images lie 11.3 Å apart. There, at one mean-value k-point, away from Γ, VASP relaxed 29 defect structures with PBEsol, and then, with r²SCAN+rVV10, the best at each charge that the defect held. A relaxation stops, often at its first step in the second functional, once it is predicted to gain under 4 meV more in the first or 8 meV in the second, and that gain is counted. One that runs out of steps may have up to 50 meV left. The size correction (after Kumagai and Oba) uses a static permittivity of 16.0 to 17.5 by axis, from our DFT code's perturbation theory with r²SCAN. That functional gives this crystal a direct gap of only 0.35 eV, so the permittivity is a rough one, from a coarse k-mesh that avoids the points of high symmetry.", "Aligned by the mean electrostatic potential, HSE06's valence-band top lies 0.12 eV below r²SCAN+rVV10's, and its conduction-band bottom 0.22 eV above r²SCAN+rVV10's, whose gap is 0.34 eV with the supercell's settings. These values leave out spin–orbit coupling, which narrows the ground state's gap by 0.12 eV. Unless it is said below, a deep level stays put while those edges move, so its depth changes by that edge's shift.", "No positive state was found to be stable in the gap (though the crossing (+2/0) lies only 0.25 eV inside the valence band). At a charge of 0 and −1 the hole has a wide orbital made of the band's own states, so that hole's energy is counted from the valence-band top, and moves with it from r²SCAN to HSE06.", "At a charge of 0, one Ga atom nearby moves 3.0 Å, into the empty site, and then has 3 Ga at 2.44 to 2.48 Å. At a charge of −1, with one unpaired electron and 48% of the atoms' spin on two Sb, one Ga atom nearby moves 3.0 Å, into the empty site, and then has 3 Ga at 2.46 Å. At a charge of −2, one Ga atom nearby moves 3.0 Å, into the empty site, and then has 3 Ga at 2.45 Å.", "At a charge of +2 it or the atoms near it can rearrange, but the best such structure that was found misses being stable by 0.49 eV where it comes nearest: its 4 nearest Ga (at first 2.61 Å away) move by up to 0.7 Å outwards and 0.6 Å inwards.", "These energies put the crystal 47 meV per atom above its competing phases of other formulas, so it is taken as level with them, which narrows the chemical potentials' range or fixes them.", "The following capture's numbers are only for information, and aren't settled, since a carrier has a wide orbital, which so small a cell confines. At a charge of −1 the defect can capture an electron from the conduction-band bottom, which frees 0.35 eV. The atoms then move, by 3.1 amu^½ Å in mass-weighted distance, and give 0.19 eV to phonons, so the emission peaks at 0.16 eV. Of that relaxation, 0.06 eV is the correction for the cell's size, mostly for the ions' polarisation beyond it. The motion and its forces are only those within the cell. By the forces that set off that motion, the phonons' mean energy is 18 meV, and so the Huang–Rhys factor is 11. That makes the band 0.14 eV wide at half its height in the cold, and 0.24 eV at 300 K. The two states' parabolas cross 0.03 eV up, which is the classical barrier to capture without light. Any error in HSE06's gap passes into these energies.", "With the Fermi level at the valence-band top, the formation energy is 3.69 eV at a charge of +4, 3.46 eV at +3 and 2.79 eV at +1. By these runs those charges are never stable, and in a larger cell the defect may not keep them.", "The level (0/−1) is probably shallow, since nearly all of its depth is the correction for the cell's size. The size correction reaches 2.2 eV, so the energy at a charge of −4 is less sure. At a charge of 0, −1 and −2 it has in effect become Ga on Sn's site beside a vacancy of Ga. No barrier to that change was calculated, so a plain vacancy may persist, with other levels. Only the nearest neighbours are listed, so longer bonds may be left out.", "The remaining notes are on the crystal's structure and ground state.", "In r²SCAN+rVV10, a gap as narrow as this crystal's is often half the real one, or less."]}, "run_times": {"this_property": ["Our DFT code, r²SCAN single point, 2 runs (8 atoms): 7 s (75 k-points) and 12 s (200 k-points) on 4 vCPUs (AMD EPYC).", "Our DFT code, r²SCAN single point with band energies, 4 runs (8 atoms, 5×5×5 k-mesh): from 6 s (bands at 4 k-points) to 19 s (bands at 70 k-points) on 4 vCPUs, summing to 44 s.", "Our DFT code, HSE06 single point with band energies (8 atoms, 75 k-points, bands at 2 k-points): 41 s on 16 vCPUs (AMD EPYC).", "Our DFT code, r²SCAN DFPT permittivity and Born charges with their ground state (8 atoms, 75 k-points): 9.6 min on 4 vCPUs (AMD EPYC 9R45).", "Our DFT code, r²SCAN DFPT Γ-point phonons with their ground state (8 atoms, 75 k-points): 12 min on 16 vCPUs (AMD EPYC).", "pydefect, finite-size charge corrections, 35 runs: 2 to 4 s each on 4 vCPUs (Intel Xeon), summing to 77 s.", "Its runs, timed or not, include those on the perfect crystal, and any on an element, but not those behind its hull of competing phases."]}}